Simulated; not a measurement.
{"series": "Ions by the loss of NMe2 from MEt(NMe2), in the gas", "what_changes": "the central atom, M", "about": "These values are gathered from the members' own records, and the series may have further members that aren't given here. A pair of members is compared in the methods that have both. The methods disagree on it if two put it in opposite orders, each by more than any stated margin, and it's otherwise too close to tell if one is within that margin. Signs are counted likewise. A percentage is null where the mean size is within the margin. Agreement between methods doesn't show that they're right.", "quantities": [{"quantity": "the threshold at 0 K of dissociative attachment, with the electron on what is lost, in eV", "methods_and_checks": ["A threshold is the least energy that an electron has to bring for the parts at rest, with no barrier or resonance calculated, and a negative one means that the step gives out energy. Single points in PySCF, in a triple-zeta basis with diffuse functions (quadruple zeta for CCSD(T)), on ωB97X-D3(BJ) structures, with a shared spin–orbit shift and, unless the value is vertical, zero-point energy. A member may never have been made. Each ion has the lowest form that any start reached. Other isomers weren't searched for, and may lie lower. Thresholds of attachment aren't checked against measurements."], "members": [{"member": "e⁻ + HfEt(NMe2) → HfEt + NMe2⁻", "ωB97M-V": 3.47, "PBE0-D3(BJ)": 3.5, "r²SCAN-D4": 3.52, "B2GP-PLYP-D3(BJ)": 3.66, "CCSD(T)": 3.62}, {"member": "e⁻ + ZnEt(NMe2) → ZnEt + NMe2⁻", "ωB97M-V": 2.43, "PBE0-D3(BJ)": 2.34, "r²SCAN-D4": 2.28, "B2GP-PLYP-D3(BJ)": 2.45, "CCSD(T)": 2.62}, {"member": "e⁻ + SiEt(NMe2) → SiEt + NMe2⁻", "ωB97M-V": 3.57, "PBE0-D3(BJ)": 3.45, "r²SCAN-D4": 3.36, "B2GP-PLYP-D3(BJ)": 3.53, "CCSD(T)": 3.55}], "agreement": {"margin": 0.05, "all methods": {"on_each_member's_sign": {"agree": 3, "disagree": 0}, "on_each_pair's_order": {"agree": 2, "disagree": 1}}, "PBE0-D3(BJ) against ωB97M-V": {"on_each_member's_sign": {"agree": 3, "disagree": 0}, "on_each_pair's_order": {"agree": 2, "disagree": 0, "too_close_to_tell": 1}, "mean_difference": -0.06, "mean_absolute_difference_as_percent_of_the_mean_size": 2.5, "mean_absolute_difference_in_changes_between_members_as_percent_of_their_mean_size": 13.2}, "r²SCAN-D4 against ωB97M-V": {"on_each_member's_sign": {"agree": 3, "disagree": 0}, "on_each_pair's_order": {"agree": 2, "disagree": 1}, "mean_difference": -0.103, "mean_absolute_difference_as_percent_of_the_mean_size": 4.3, "mean_absolute_difference_in_changes_between_members_as_percent_of_their_mean_size": 22.8}, "B2GP-PLYP-D3(BJ) against ωB97M-V": {"on_each_member's_sign": {"agree": 3, "disagree": 0}, "on_each_pair's_order": {"agree": 2, "disagree": 1}, "mean_difference": 0.0567, "mean_absolute_difference_as_percent_of_the_mean_size": 2.6, "mean_absolute_difference_in_changes_between_members_as_percent_of_their_mean_size": 20.2}, "CCSD(T) against ωB97M-V": {"on_each_member's_sign": {"agree": 3, "disagree": 0}, "on_each_pair's_order": {"agree": 2, "disagree": 1}, "mean_difference": 0.107, "mean_absolute_difference_as_percent_of_the_mean_size": 3.8, "mean_absolute_difference_in_changes_between_members_as_percent_of_their_mean_size": 18.4}}}, {"quantity": "the threshold at 0 K of dissociative ionisation, in eV", "methods_and_checks": ["A threshold is the least energy that an electron has to bring for the parts at rest, with no barrier or resonance calculated, and a negative one means that the step gives out energy. Single points in PySCF, in a triple-zeta basis with diffuse functions (quadruple zeta for CCSD(T)), on ωB97X-D3(BJ) structures, with a shared spin–orbit shift and, unless the value is vertical, zero-point energy. A member may never have been made. Each ion has the lowest form that any start reached. Other isomers weren't searched for, and may lie lower. The check that follows covers only the members that are marked as within it. On 16 measured thresholds of dissociative ionisation (of halomethanes, three hydrides and three carbonyls), ωB97M-V is off by a mean of 0.25 eV (2.1%), which passes the limit of 3% that was set beforehand, as do its trends."], "members": [{"member": "e⁻ + HfEt(NMe2) → HfEt⁺ (rearranged) + NMe2 + 2 e⁻", "note": "HfEt⁺ has 1 new Hf–C contact at a bonding distance (2.59 Å) and 1 new Hf–H contact at a bonding distance (2.33 Å). So this value isn't comparable with an intact ion's. In ωB97M-V, HfEt⁺ is a mixture of spins (⟨S²⟩ is 0.35, against 0.00 for a pure singlet), and no energy is corrected for that.", "ωB97M-V": 10.2, "PBE0-D3(BJ)": 10.09, "r²SCAN-D4": 10.04, "B2GP-PLYP-D3(BJ)": 10.38, "CCSD(T)": 10.51}, {"member": "e⁻ + ZnEt(NMe2) → ZnEt⁺ + NMe2 + 2 e⁻", "ωB97M-V": 9.87, "PBE0-D3(BJ)": 9.73, "r²SCAN-D4": 9.78, "B2GP-PLYP-D3(BJ)": 9.85, "CCSD(T)": 10.09}, {"member": "e⁻ + SiEt(NMe2) → SiEt⁺ + NMe2 + 2 e⁻", "ωB97M-V": 10.61, "PBE0-D3(BJ)": 10.65, "r²SCAN-D4": 10.62, "B2GP-PLYP-D3(BJ)": 10.77, "CCSD(T)": 10.88}], "agreement": {"margin": 0.05, "all methods": {"on_each_member's_sign": {"agree": 3, "disagree": 0}, "on_each_pair's_order": {"agree": 3, "disagree": 0}}, "PBE0-D3(BJ) against ωB97M-V": {"on_each_member's_sign": {"agree": 3, "disagree": 0}, "on_each_pair's_order": {"agree": 3, "disagree": 0}, "mean_difference": -0.07, "mean_absolute_difference_as_percent_of_the_mean_size": 0.9, "mean_absolute_difference_in_changes_between_members_as_percent_of_their_mean_size": 24.3}, "r²SCAN-D4 against ωB97M-V": {"on_each_member's_sign": {"agree": 3, "disagree": 0}, "on_each_pair's_order": {"agree": 3, "disagree": 0}, "mean_difference": -0.08, "mean_absolute_difference_as_percent_of_the_mean_size": 0.8, "mean_absolute_difference_in_changes_between_members_as_percent_of_their_mean_size": 23.0}, "B2GP-PLYP-D3(BJ) against ωB97M-V": {"on_each_member's_sign": {"agree": 3, "disagree": 0}, "on_each_pair's_order": {"agree": 3, "disagree": 0}, "mean_difference": 0.107, "mean_absolute_difference_as_percent_of_the_mean_size": 1.2, "mean_absolute_difference_in_changes_between_members_as_percent_of_their_mean_size": 27.0}, "CCSD(T) against ωB97M-V": {"on_each_member's_sign": {"agree": 3, "disagree": 0}, "on_each_pair's_order": {"agree": 3, "disagree": 0}, "mean_difference": 0.267, "mean_absolute_difference_as_percent_of_the_mean_size": 2.6, "mean_absolute_difference_in_changes_between_members_as_percent_of_their_mean_size": 12.2}}}, {"quantity": "the threshold at 0 K of dissociative attachment, with the electron on what remains, in eV", "methods_and_checks": ["A threshold is the least energy that an electron has to bring for the parts at rest, with no barrier or resonance calculated, and a negative one means that the step gives out energy. Single points in PySCF, in a triple-zeta basis with diffuse functions (quadruple zeta for CCSD(T)), on ωB97X-D3(BJ) structures, with a shared spin–orbit shift and, unless the value is vertical, zero-point energy. A member may never have been made. Each ion has the lowest form that any start reached. Other isomers weren't searched for, and may lie lower. Thresholds of attachment aren't checked against measurements."], "members": [{"member": "e⁻ + HfEt(NMe2) → HfEt⁻ + NMe2", "ωB97M-V": 3.97, "PBE0-D3(BJ)": 3.71, "r²SCAN-D4": 3.61, "B2GP-PLYP-D3(BJ)": 4.12, "CCSD(T)": 4.02}, {"member": "e⁻ + ZnEt(NMe2) → ZnEt⁻ + NMe2", "ωB97M-V": 2.12, "PBE0-D3(BJ)": 2.04, "r²SCAN-D4": 2.0, "B2GP-PLYP-D3(BJ)": 2.2, "CCSD(T)": 2.31}, {"member": "e⁻ + SiEt(NMe2) → SiEt⁻ + NMe2", "ωB97M-V": 3.28, "PBE0-D3(BJ)": 2.88, "r²SCAN-D4": 2.69, "B2GP-PLYP-D3(BJ)": 3.18, "CCSD(T)": 3.16}], "agreement": {"margin": 0.05, "all methods": {"on_each_member's_sign": {"agree": 3, "disagree": 0}, "on_each_pair's_order": {"agree": 3, "disagree": 0}}, "PBE0-D3(BJ) against ωB97M-V": {"on_each_member's_sign": {"agree": 3, "disagree": 0}, "on_each_pair's_order": {"agree": 3, "disagree": 0}, "mean_difference": -0.247, "mean_absolute_difference_as_percent_of_the_mean_size": 7.9, "mean_absolute_difference_in_changes_between_members_as_percent_of_their_mean_size": 17.3}, "r²SCAN-D4 against ωB97M-V": {"on_each_member's_sign": {"agree": 3, "disagree": 0}, "on_each_pair's_order": {"agree": 3, "disagree": 0}, "mean_difference": -0.357, "mean_absolute_difference_as_percent_of_the_mean_size": 11.4, "mean_absolute_difference_in_changes_between_members_as_percent_of_their_mean_size": 25.4}, "B2GP-PLYP-D3(BJ) against ωB97M-V": {"on_each_member's_sign": {"agree": 3, "disagree": 0}, "on_each_pair's_order": {"agree": 3, "disagree": 0}, "mean_difference": 0.0433, "mean_absolute_difference_as_percent_of_the_mean_size": 3.5, "mean_absolute_difference_in_changes_between_members_as_percent_of_their_mean_size": 13.5}, "CCSD(T) against ωB97M-V": {"on_each_member's_sign": {"agree": 3, "disagree": 0}, "on_each_pair's_order": {"agree": 3, "disagree": 0}, "mean_difference": 0.04, "mean_absolute_difference_as_percent_of_the_mean_size": 3.8, "mean_absolute_difference_in_changes_between_members_as_percent_of_their_mean_size": 16.8}}}]}